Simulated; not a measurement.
{"formula": "Ca8PdAu5", "space_group": "I-4", "property": "orbital make-up of the electronic states", "method": {"name": "r²SCAN, with Löwdin's projections of the states", "program": "our DFT code", "known_error": "In our tests on 61 crystals, our DFT code and VASP agreed within 0.05 eV on a centre and 1 point on a share nine times in ten, but another choice of orbitals often changes a share by 10 to 60% of itself, and typically moves a centre by 0.1 eV, or by 0.3 for an early metal's d and 0.7 for a metal's p."}, "notes": ["Our DFT code projects the states on free atoms' orbitals, made orthogonal by Löwdin's method, and our own script averages over energy, so counts and shares are approximate.", "A shell's centre is the mean energy of the middle 80% of its filled states, over all its element's atoms, and its marks are the means around their 10% and 90% points. Its count includes its share of the bonds, so a formally empty shell has one too.", "Energies are from the Fermi level, and states are counted down to −12 eV. A shell may have gaps between its marks, so its centre is a mean and needn't be a level. Weight in a distant band can pull a mark far out, and the centre too.", "Densities of states are of both spins, and are converged to about 5%, except beside narrow peaks and in dips. Those at the Fermi level are averaged over about 0.1 eV, so beside a steep edge they take in its tail.", "The empty d shell of Ca is projected on for the shares, and not for the counts.", "The d shell of Ca is wide enough to take in part of the neighbours' states, so its weight at the Fermi level can be too high.", "These states are calculated without spin–orbit coupling, which would split Au 5d."], "caution": "Some of these results are doubtful; see the notes after them.", "values": {"filled_shells": {"Pd 4d": {"electrons_per_atom": 9.7, "centre_eV": -2.76, "lower_mark_eV": -2.9, "upper_mark_eV": -2.6}, "Au 5d": {"electrons_per_atom": 9.9, "centre_eV": -4.79, "lower_mark_eV": -5.0, "upper_mark_eV": -4.4}}, "states_at_the_fermi_level_per_eV_per_atom": 0.58, "mean_states_per_eV_per_atom_in_ranges_from_the_fermi_level": {"−1.5 to 0 eV": 0.43, "−0.3 to 0 eV": 0.56, "0 to 0.3 eV": 0.45, "0 to 1.5 eV": 0.62}, "shares_at_the_fermi_level_percent": {"Ca 3d": 45, "Au 5d": 2, "Pd 4d": 1, "the rest": 52}, "states_at_the_fermi_level_per_eV_per_atom_of_its_element": {"Ca 3d": 0.45, "Pd 4d": 0.078, "Au 5d": 0.033}}, "structure": {"cell": {"a": 9.005, "c": 9.055}, "sites": [["Ca", "8g", 0.0664, 0.3135, 0.945], ["Ca", "8g", 0.0695, 0.1803, 0.305], ["Pd", "2a", 0, 0, 0], ["Au", "2c", 0, 0.5, 0.25], ["Au", "8g", 0.1232, 0.2492, 0.625]], "relaxed_in": "r²SCAN", "starting_structure": "a calculated one from the Alexandria database"}, "ground_state": {"method": "r²SCAN", "program": "our DFT code", "energy_above_hull_meV_per_atom": 41, "magnetic_order": "none"}, "notes_on_the_results": {"notes": ["Within 1.5 eV of the Fermi level the density of states, per eV and atom and averaged over about 0.1 eV, is highest (0.99) at the upper end of that range. Within 1.5 eV of the Fermi level it is lowest (0.14) at the lower end of that range.", "The rest of the states lies in shells that aren't named, such as most elements' outer s, or in no orbital, as between the atoms. At the Fermi level it is so large that the named shells are a poor description. Most metals' empty p shells aren't projected on, so their neighbours' counts and shares take in part of that weight."]}, "run_times": {"this_property": ["Our DFT code, r²SCAN single point with density of states, 2 runs (14 atoms, 6×6×6 k-mesh, 11×11×11 k-mesh for the density of states): 82 to 84 s each on 16 vCPUs (AMD EPYC).", "Of these, the runs added for the analysis of the shells (methods run: r²SCAN) used 22 vCPU-minutes.", "Of these, the runs added for the analysis of the Fermi level (methods run: r²SCAN) used 22 vCPU-minutes.", "A calculation may also rest on runs that weren't added for it."]}}